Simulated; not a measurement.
{"subject": "A step of wet etching: the Ti–N bond of Ti(OH)₃–NHTi(OH)₃, attacked in water by oxalic acid, with 3 further water molecules", "context": "The cluster is a free molecule that stands for one site of the oxidised surface of a nitride of Ti, with no lattice to hold it. A metal starts with at most four neighbours here, fewer than it has in many solids, and so may react far more easily than its film. Its levels include its uptake of water, which is taken to be fast, so they aren't like for like with a nonmetal's. It can take up only the case's own few waters, which it shares with any second metal, so it may still have too few. The etchant is met in oxalic acid. Clusters and etchants are crossed systematically, so this needn't be a workable etch, and one step's rate isn't a film's etch rate.", "cluster_smiles": "[OH][Ti]([OH])([OH])[NH:2][Ti:1]([OH])([OH])[OH]", "etchant_smiles": "[OH:3]C(=O)C(O)=O", "numbered_atoms": "1 is the centre, 2 leaves it, and 3 or an atom like it attacks. Protons on N, O, S and halogens are free to move, so the names are of the starting forms.", "total_charge": 0, "method": {"search": "A learned potential (OrbMol-v2), with a correction for the solvent that we fitted to DFT, searched at random for the complexes, intermediates and saddles, with protons passing directly or by way of the other molecules. It kept only paths on which the named etchant breaks the named bond, though a water may bind the centre too, and which leave the cluster's other bonds whole. So an attack by another of the molecules, on another bond or on a capping group may be faster. It also left out structures with a further bridge to a metal, which can be much lower. Most of that search ran on a quicker network that we taught to copy the potential, which then refined the lowest. A second search tried more of the waters on each metal, and other ways of sharing them and their protons, at the minima and saddles of the likelier paths, and a third did so again at those that then seemed to decide the barrier. DFT converged those that seemed clearly lower, and ωB97M-V chose among them. B3LYP-D4 binds each of a metal's ligands about 10 kJ/mol more weakly than ωB97M-V. That, and its liking for H₃O⁺, were then allowed for in choosing those forms, the paths and the side wells. All structures are closed shells, so no path by way of radicals, or of the solid's own electrons and holes, was searched.", "structures_and_vibrations": "B3LYP-D4 in PySCF, in a C-PCM continuum of water with SMD's radii (but at least 2 Å for metals), then converged the lowest candidates, followed each saddle downhill to both its ends by relaxations in short steps, and gave the vibrations, by differences of its forces. Its basis is def2-SVP on H to F, and def2-TZVP on heavier atoms without the main groups' f functions, with diffuse functions on N, chalcogens and halogens. Every structure, vibration and energy here is from DFT or beyond. ", "energies": "Final energies are single points by PySCF, in the def2-TZVPD basis with density fitting, in SMD's continuum of water at 25 °C, with SMD18's radii for Br and I and at least 2 Å for each metal. Elements past Kr have def2's scalar-relativistic core potentials, and there is no other relativity, no spin–orbit coupling and no counterpoise correction. The second continuum is C-PCM, with 1.2 times the van der Waals radii (1.32 Å for H, and at least 2.4 Å for metals) and no surface tensions. The values in a vacuum are on the same structures. There most ions with two or more negative charges don't bind their last electrons, which only the basis holds in. CCSD(T) is a composite estimate of its basis limit in a vacuum, with ωB97M-V's solvation energy added: Hartree–Fock in quadruple zeta, MP2's correlation extrapolated from triple and quadruple zeta (both by PySCF), and Psi4's DLPNO-CCSD(T) less its local MP2 in triple zeta, with its normal cut-offs, but for a tight one on pairs and looser ones on triples. The bases are jun-cc-pV(n+d)Z for H, B to F and Al to Cl, cc-pwCVnZ for the d block, and aug-cc-pwCVnZ less its highest diffuse shell for the heavier p block, with core potentials from Cu on. The d block's outer cores and the heavier p block's d shells are correlated, and other cores are frozen. On 14 small reactions of ours, the local approximation was 0.014 eV (0.6% of their mean size) from canonical CCSD(T) on average, and at most 0.04 eV (3%), and bound every complex a little too weakly.", "charges_and_bond_orders": "Charges, Wiberg's bond orders (both in intrinsic atomic orbitals) and frontier levels are ωB97M-V's in SMD. Atoms are numbered by their lines in that point's own structure, and angles are in degrees.", "free_energies": "A free energy adds to each method's energy the zero-point and thermal terms of a rigid rotor and harmonic oscillator, with Grimme's free-rotor entropy for soft modes, at 1 mol/L. Each state is the lowest arrangement that was found for it, with no symmetry number or entropy of conformers, so values are for one bond. Changes of conformer and of hydrogen bonds, the moves of protons away from an intermediate's centre or within the reactants' and products' complexes, and a metal's uptake of water are all taken to be fast.", "barriers_and_rates": "The barrier is the largest rise in free energy along the path, from the separate reactants, their complex, or any intermediate that is reached before that rise's top. B3LYP-D4, with estimated thermal terms, judges which minima off the path are so reached. But where such a minimum seemed deep enough to raise the barrier, and its way in lay within about 30 kJ/mol of that top, ωB97M-V at 25 °C settles it for all methods. Every method's barrier is along the path that is lowest by ωB97M-V, which needn't be its own lowest. Rates are Eyring's, with no tunnelling or recrossing. The continuum is that of pure water at 25 °C at every temperature, which is a rough stand-in for a hot or concentrated bath, and its own entropy is counted in the energy. Bringing molecules together costs a gas's entropy here, so a barrier from the separate reactants probably grows too fast with temperature, by roughly 15 kJ/mol in 100 K, and these rates give no reliable activation energy."}, "known_errors": "These calculations missed their check against measurements, in every method. On 31 measured rates of molecules in water, ωB97M-V's barriers are 13 kJ/mol (17%) off on average, which is over a hundredfold in rate. It orders 49 of 53 clearly different pairs of molecules' rates rightly, but its differences are about as far off as the measured ones are large. Against 19 etch rates of Si, Ge and their compounds, each taken as one site's barrier, it's 27 kJ/mol (30%) off, and orders only 16 of 21 clear pairs rightly, so it doesn't predict selectivities. Its 22 activation energies are 30 kJ/mol (51%) too low on average. No molecule tested an oxidation, fluoride's attack on Si, or any bond of Si or Ge but Si–O, and nothing tested HfO₂, ZrO₂, a low-k film or any III–V compound but AlN. For metals, ωB97M-V's barriers are 15 kJ/mol (29%) too low on average for eight exchanges on dissolved Al and Ga. Against nine etch rates of metals' oxides they are 44 (54%) too low, and order only 8 of 14 clear pairs rightly. In our own tests, three new searches in place of the one, with an earlier and less thorough way of following them up, moved 102 barriers by 4 kJ/mol (6%) on average, 13 of them by over 10, and by at most 26. Converging and vibrating the structures again in a triple-zeta basis on every atom moved 21 smaller cases' barriers by 1.2 kJ/mol (1.4%) on average, and by at most 4. The forces leave out the grid's response. Adding it, on a finer grid, moved 34 structures' free energies by 0.3 kJ/mol on average (0.4% of a typical barrier), and by at most 3.", "separate_reactants": {"about": "The zero of every level is the cluster alone at 1 mol/L, and the etchant together with its waters at 1 mol/L, each in the continuum. The cluster's form has NH₂(Ti)(Ti) and O(Ti) in place of the named form's NH(Ti)(Ti) and OH(Ti), since none was found that is clearly lower by ωB97M-V. Its metal has taken up no more water there, so the other levels include any that it then binds.", "cluster": {"centre": "Ti6", "centre's_charge": 1.41, "centre's_neighbours": [{"atoms": "Ti6–N5", "group": "NH₂(Ti), which leaves", "length_ang": 2.113, "bond_order": 0.47, "charge": -0.95, "hydrogen_bonds_accepted": 0}, {"atoms": "Ti6–O7", "group": "OH", "length_ang": 1.856, "bond_order": 0.87, "charge": -0.85, "hydrogen_bonds_accepted": 0, "angle_from_the_leaving_atom": 108}, {"atoms": "Ti6–O8", "group": "O", "length_ang": 1.656, "bond_order": 1.83, "charge": -0.77, "hydrogen_bonds_accepted": 0, "angle_from_the_leaving_atom": 107}, {"atoms": "Ti6–O9", "group": "OH", "length_ang": 1.886, "bond_order": 0.77, "charge": -0.84, "hydrogen_bonds_accepted": 1, "angle_from_the_leaving_atom": 105}], "highest_filled_eV": -11.114, "lowest_empty_eV": 0.473}, "etchant_with_its_waters": {"molecules": "C₂H₂O₄ + 3 H₂O", "highest_filled_eV": -10.812, "imaginary_modes_counted_as_real_per_cm": ["71i"]}}, "mechanism": "binding first: the metal takes a new group, beside its waters or in place of one, and the bond breaks afterwards", "lowest_path_found": [{"point": "the reactants' complex", "molecules": "Ti₂H₁₄NO₉⁺ + C₂HO₄⁻", "free_energy_at_25_C_kJ_per_mol": {"ωB97M-V": -58.0, "PBE0-D3(BJ)": -44.7, "r²SCAN-D4": -60.9, "LC-ωPBE-D3(BJ)": -53.6, "ωB97M-V in C-PCM": -63.0}, "energy_without_thermal_terms_by_ωB97M-V_kJ_per_mol": -147.2, "centre": "Ti6", "centre's_charge": 1.47, "centre's_neighbours": [{"atoms": "Ti6–N5", "group": "NH₂(Ti), which leaves", "length_ang": 2.094, "bond_order": 0.56, "charge": -0.91, "hydrogen_bonds_accepted": 0}, {"atoms": "Ti6–O7", "group": "OH", "length_ang": 1.834, "bond_order": 1.0, "charge": -0.76, "hydrogen_bonds_accepted": 0, "angle_from_the_leaving_atom": 98}, {"atoms": "Ti6–O8", "group": "OH", "length_ang": 1.799, "bond_order": 1.12, "charge": -0.73, "hydrogen_bonds_accepted": 0, "angle_from_the_leaving_atom": 94}, {"atoms": "Ti6–O9", "group": "OH", "length_ang": 1.948, "bond_order": 0.63, "charge": -0.8, "hydrogen_bonds_accepted": 1, "angle_from_the_leaving_atom": 92}, {"atoms": "Ti6–O16", "group": "OH₂", "length_ang": 2.2, "bond_order": 0.28, "charge": -0.7, "hydrogen_bonds_accepted": 0, "angle_from_the_leaving_atom": 166}, {"atoms": "Ti6–O18", "group": "OH₂", "length_ang": 2.213, "bond_order": 0.27, "charge": -0.74, "hydrogen_bonds_accepted": 0, "angle_from_the_leaving_atom": 82}]}, {"point": "saddle 1", "what": "Between the two ends of its descents, Ti6–O15 forms.", "unstable_mode_per_cm": "91i", "that_mode_mostly_changes": ["Ti6–O15"], "free_energy_at_25_C_kJ_per_mol": {"ωB97M-V": -39.8, "PBE0-D3(BJ)": -25.4, "r²SCAN-D4": -39.2, "LC-ωPBE-D3(BJ)": -37.3, "ωB97M-V in C-PCM": -35.3}, "energy_without_thermal_terms_by_ωB97M-V_kJ_per_mol": -127.6, "centre": "Ti6", "centre's_charge": 1.39, "centre's_neighbours": [{"atoms": "Ti6–N5", "group": "NH₂(Ti), which leaves", "length_ang": 2.138, "bond_order": 0.46, "charge": -0.91, "hydrogen_bonds_accepted": 0}, {"atoms": "Ti6–O7", "group": "O", "length_ang": 1.638, "bond_order": 1.97, "charge": -0.66, "hydrogen_bonds_accepted": 0, "angle_from_the_leaving_atom": 101}, {"atoms": "Ti6–O8", "group": "OH₂", "length_ang": 2.148, "bond_order": 0.31, "charge": -0.71, "hydrogen_bonds_accepted": 0, "angle_from_the_leaving_atom": 87}, {"atoms": "Ti6–O9", "group": "OH₂", "length_ang": 2.121, "bond_order": 0.35, "charge": -0.72, "hydrogen_bonds_accepted": 0, "angle_from_the_leaving_atom": 157}, {"atoms": "Ti6–O15", "group": "O(C)", "length_ang": 2.894, "bond_order": 0.05, "charge": -0.65, "hydrogen_bonds_accepted": 2, "angle_from_the_leaving_atom": 84}, {"atoms": "Ti6–O16", "group": "OH", "length_ang": 1.888, "bond_order": 0.78, "charge": -0.81, "hydrogen_bonds_accepted": 1, "angle_from_the_leaving_atom": 91}]}, {"point": "intermediate 1", "what": "an intermediate with the bond whole, and a new group other than water on the metal", "molecules": "Ti₂C₂H₁₃NO₁₂ + H₂O", "free_energy_at_25_C_kJ_per_mol": {"ωB97M-V": -66.6, "PBE0-D3(BJ)": -50.6, "r²SCAN-D4": -65.4, "LC-ωPBE-D3(BJ)": -61.5, "ωB97M-V in C-PCM": -71.2}, "energy_without_thermal_terms_by_ωB97M-V_kJ_per_mol": -154.8, "centre": "Ti6", "centre's_charge": 1.38, "centre's_neighbours": [{"atoms": "Ti6–N5", "group": "NH₂(Ti), which leaves", "length_ang": 2.134, "bond_order": 0.46, "charge": -0.91, "hydrogen_bonds_accepted": 0}, {"atoms": "Ti6–O1", "group": "OH", "length_ang": 1.914, "bond_order": 0.71, "charge": -0.83, "hydrogen_bonds_accepted": 1, "angle_from_the_leaving_atom": 90}, {"atoms": "Ti6–O7", "group": "O", "length_ang": 1.644, "bond_order": 1.94, "charge": -0.68, "hydrogen_bonds_accepted": 0, "angle_from_the_leaving_atom": 102}, {"atoms": "Ti6–O9", "group": "OH₂", "length_ang": 2.173, "bond_order": 0.3, "charge": -0.72, "hydrogen_bonds_accepted": 0, "angle_from_the_leaving_atom": 156}, {"atoms": "Ti6–O15", "group": "O(C)", "length_ang": 2.033, "bond_order": 0.44, "charge": -0.64, "hydrogen_bonds_accepted": 0, "angle_from_the_leaving_atom": 89}]}, {"point": "saddle 2", "what": "Between the two ends of its descents, Ti6–O15 forms.", "unstable_mode_per_cm": "65i", "that_mode_mostly_changes": ["Ti6–O15"], "free_energy_at_25_C_kJ_per_mol": {"ωB97M-V": -33.0, "PBE0-D3(BJ)": -19.3, "r²SCAN-D4": -31.6, "LC-ωPBE-D3(BJ)": -29.4, "ωB97M-V in C-PCM": -25.3}, "energy_without_thermal_terms_by_ωB97M-V_kJ_per_mol": -120.2, "centre": "Ti6", "centre's_charge": 1.5, "centre's_neighbours": [{"atoms": "Ti6–N5", "group": "NH₂(Ti), which leaves", "length_ang": 2.067, "bond_order": 0.59, "charge": -0.92, "hydrogen_bonds_accepted": 0}, {"atoms": "Ti6–O7", "group": "OH", "length_ang": 1.795, "bond_order": 1.11, "charge": -0.71, "hydrogen_bonds_accepted": 0, "angle_from_the_leaving_atom": 105}, {"atoms": "Ti6–O8", "group": "OH", "length_ang": 1.786, "bond_order": 1.14, "charge": -0.69, "hydrogen_bonds_accepted": 0, "angle_from_the_leaving_atom": 92}, {"atoms": "Ti6–O9", "group": "OH₂", "length_ang": 2.113, "bond_order": 0.34, "charge": -0.71, "hydrogen_bonds_accepted": 1, "angle_from_the_leaving_atom": 81}, {"atoms": "Ti6–O10", "group": "O(C)", "length_ang": 1.956, "bond_order": 0.57, "charge": -0.61, "hydrogen_bonds_accepted": 0, "angle_from_the_leaving_atom": 144}, {"atoms": "Ti6–O15", "group": "O(C)", "length_ang": 3.145, "bond_order": 0.03, "charge": -0.67, "hydrogen_bonds_accepted": 2, "angle_from_the_leaving_atom": 92}]}, {"point": "intermediate 2", "what": "an intermediate with the bond whole, and a new group other than water on the metal", "molecules": "Ti₂C₂H₁₃NO₁₂ + H₂O", "free_energy_at_25_C_kJ_per_mol": {"ωB97M-V": -96.6, "PBE0-D3(BJ)": -77.0, "r²SCAN-D4": -93.0, "LC-ωPBE-D3(BJ)": -87.0, "ωB97M-V in C-PCM": -107.5}, "energy_without_thermal_terms_by_ωB97M-V_kJ_per_mol": -182.6, "centre": "Ti6", "centre's_charge": 1.5, "centre's_neighbours": [{"atoms": "Ti6–N5", "group": "NH₂(Ti), which leaves", "length_ang": 2.093, "bond_order": 0.55, "charge": -0.92, "hydrogen_bonds_accepted": 0}, {"atoms": "Ti6–O7", "group": "OH", "length_ang": 1.845, "bond_order": 0.94, "charge": -0.75, "hydrogen_bonds_accepted": 1, "angle_from_the_leaving_atom": 92}, {"atoms": "Ti6–O8", "group": "OH", "length_ang": 1.801, "bond_order": 1.11, "charge": -0.71, "hydrogen_bonds_accepted": 0, "angle_from_the_leaving_atom": 99}, {"atoms": "Ti6–O9", "group": "OH₂", "length_ang": 2.205, "bond_order": 0.28, "charge": -0.72, "hydrogen_bonds_accepted": 0, "angle_from_the_leaving_atom": 80}, {"atoms": "Ti6–O10", "group": "O(C)", "length_ang": 2.064, "bond_order": 0.45, "charge": -0.62, "hydrogen_bonds_accepted": 0, "angle_from_the_leaving_atom": 163}, {"atoms": "Ti6–O15", "group": "O(C)", "length_ang": 2.048, "bond_order": 0.43, "charge": -0.6, "hydrogen_bonds_accepted": 1, "angle_from_the_leaving_atom": 95}]}, {"point": "saddle 3", "what": "Between the two ends of its descents, Ti6–N5 breaks.", "unstable_mode_per_cm": "38i", "that_mode_mostly_changes": ["N5–Ti6"], "free_energy_at_25_C_kJ_per_mol": {"ωB97M-V": -68.1, "PBE0-D3(BJ)": -51.2, "r²SCAN-D4": -72.2, "LC-ωPBE-D3(BJ)": -52.5, "ωB97M-V in C-PCM": -83.1}, "energy_without_thermal_terms_by_ωB97M-V_kJ_per_mol": -137.4, "centre": "Ti6", "centre's_charge": 1.5, "centre's_neighbours": [{"atoms": "Ti6–N5", "group": "NH₂(Ti), which leaves", "length_ang": 3.069, "bond_order": 0.06, "charge": -0.85, "hydrogen_bonds_accepted": 0}, {"atoms": "Ti6–O7", "group": "OH", "length_ang": 1.803, "bond_order": 1.08, "charge": -0.73, "hydrogen_bonds_accepted": 0, "angle_from_the_leaving_atom": 173}, {"atoms": "Ti6–O8", "group": "OH", "length_ang": 1.813, "bond_order": 1.03, "charge": -0.75, "hydrogen_bonds_accepted": 0, "angle_from_the_leaving_atom": 76}, {"atoms": "Ti6–O9", "group": "OH", "length_ang": 1.879, "bond_order": 0.8, "charge": -0.78, "hydrogen_bonds_accepted": 1, "angle_from_the_leaving_atom": 82}, {"atoms": "Ti6–O10", "group": "O(C)", "length_ang": 2.064, "bond_order": 0.43, "charge": -0.64, "hydrogen_bonds_accepted": 0, "angle_from_the_leaving_atom": 75}, {"atoms": "Ti6–O15", "group": "O(C)", "length_ang": 2.066, "bond_order": 0.42, "charge": -0.62, "hydrogen_bonds_accepted": 1, "angle_from_the_leaving_atom": 76}]}, {"point": "the products' complex", "molecules": "TiC₂H₅O₈⁻ + TiH₁₀NO₅⁺", "free_energy_at_25_C_kJ_per_mol": {"ωB97M-V": -165.5, "PBE0-D3(BJ)": -144.6, "r²SCAN-D4": -165.9, "LC-ωPBE-D3(BJ)": -158.4, "ωB97M-V in C-PCM": -178.2}, "energy_without_thermal_terms_by_ωB97M-V_kJ_per_mol": -242.2, "centre": "Ti6", "centre's_charge": 1.5, "centre's_neighbours": [{"atoms": "Ti6–N5", "group": "NH₃(Ti), which leaves", "length_ang": 6.329, "bond_order": 0, "charge": -0.78, "hydrogen_bonds_accepted": 0}, {"atoms": "Ti6–O4", "group": "OH", "length_ang": 1.833, "bond_order": 1.0, "charge": -0.77, "hydrogen_bonds_accepted": 0}, {"atoms": "Ti6–O7", "group": "OH", "length_ang": 1.898, "bond_order": 0.76, "charge": -0.79, "hydrogen_bonds_accepted": 1}, {"atoms": "Ti6–O8", "group": "OH₂", "length_ang": 2.193, "bond_order": 0.28, "charge": -0.73, "hydrogen_bonds_accepted": 0}, {"atoms": "Ti6–O9", "group": "OH", "length_ang": 1.829, "bond_order": 1.0, "charge": -0.76, "hydrogen_bonds_accepted": 0}, {"atoms": "Ti6–O10", "group": "O(C)", "length_ang": 2.093, "bond_order": 0.38, "charge": -0.61, "hydrogen_bonds_accepted": 1}, {"atoms": "Ti6–O15", "group": "O(C)", "length_ang": 2.078, "bond_order": 0.41, "charge": -0.64, "hydrogen_bonds_accepted": 0}]}], "barrier": {"at_25_C_kJ_per_mol": {"ωB97M-V": 33.6, "PBE0-D3(BJ)": 31.3, "r²SCAN-D4": 33.8, "LC-ωPBE-D3(BJ)": 34.5, "ωB97M-V in C-PCM": 45.8}, "range_over_the_methods_kJ_per_mol": 14.5, "that_range_as_percent_of_ωB97M-V's_barrier": 43, "by_ωB97M-V_it_runs": "from intermediate 1 to saddle 2", "its_parts_by_ωB97M-V_kJ_per_mol": {"energy_in_a_vacuum": 48.4, "the_continuum": -13.7, "zero_point_energy": -0.8, "thermal_enthalpy": 0.0, "minus_T_times_entropy": -0.2}, "the_same_rise_by_the_structures'_B3LYP-D4_kJ_per_mol": 19.3}, "rates": [{"celsius": 25, "barrier_by_ωB97M-V_kJ_per_mol": 33.6, "log10_of_the_rate_per_second_with_1_mol_per_L_of_etchant": {"ωB97M-V": 6.9, "PBE0-D3(BJ)": 7.3, "r²SCAN-D4": 6.9, "LC-ωPBE-D3(BJ)": 6.8, "ωB97M-V in C-PCM": 4.8}}, {"celsius": 80, "barrier_by_ωB97M-V_kJ_per_mol": 33.6, "log10_of_the_rate_per_second_with_1_mol_per_L_of_etchant": {"ωB97M-V": 7.9, "PBE0-D3(BJ)": 8.2, "r²SCAN-D4": 7.9, "LC-ωPBE-D3(BJ)": 7.9, "ωB97M-V in C-PCM": 6.1}}], "other_minima": [{"point": "intermediate 3", "what": "an intermediate with the bond whole, and a new group other than water on the metal", "molecules": "Ti₂C₂H₁₃NO₁₂ + H₂O", "free_energy_at_25_C_kJ_per_mol": {"ωB97M-V": -61.2, "PBE0-D3(BJ)": -41.1, "r²SCAN-D4": -55.0, "LC-ωPBE-D3(BJ)": -57.3, "ωB97M-V in C-PCM": -68.5}, "energy_without_thermal_terms_by_ωB97M-V_kJ_per_mol": -140.4, "centre": "Ti6", "centre's_charge": 1.38, "centre's_neighbours": [{"atoms": "Ti6–N5", "group": "NH₂(Ti), which leaves", "length_ang": 2.15, "bond_order": 0.47, "charge": -0.94, "hydrogen_bonds_accepted": 0}, {"atoms": "Ti6–O7", "group": "O", "length_ang": 1.646, "bond_order": 1.93, "charge": -0.69, "hydrogen_bonds_accepted": 0, "angle_from_the_leaving_atom": 104}, {"atoms": "Ti6–O8", "group": "OH", "length_ang": 1.913, "bond_order": 0.73, "charge": -0.82, "hydrogen_bonds_accepted": 1, "angle_from_the_leaving_atom": 89}, {"atoms": "Ti6–O9", "group": "OH₂", "length_ang": 2.182, "bond_order": 0.3, "charge": -0.73, "hydrogen_bonds_accepted": 0, "angle_from_the_leaving_atom": 83}, {"atoms": "Ti6–O10", "group": "O(C)", "length_ang": 2.083, "bond_order": 0.4, "charge": -0.63, "hydrogen_bonds_accepted": 0, "angle_from_the_leaving_atom": 150}, {"atoms": "Ti6–O15", "group": "OH(C)", "length_ang": 2.562, "bond_order": 0.09, "charge": -0.53, "hydrogen_bonds_accepted": 0, "angle_from_the_leaving_atom": 85}]}], "ways_into_side_wells": [{"from": "intermediate 2", "to": "intermediate 3", "point": "saddle 4", "what": "Between the two ends of its descents, H29 moves from O16 to O15.", "unstable_mode_per_cm": "511i", "that_mode_mostly_changes": ["O16–H29", "O15–H29"], "free_energy_at_25_C_kJ_per_mol": {"ωB97M-V": -65.8, "PBE0-D3(BJ)": -51.5, "r²SCAN-D4": -68.3, "LC-ωPBE-D3(BJ)": -64.3, "ωB97M-V in C-PCM": -69.2}, "energy_without_thermal_terms_by_ωB97M-V_kJ_per_mol": -132.3, "note": "By ωB97M-V, with the thermal terms, it lies under a neighbouring minimum, and so is no barrier from that side.", "centre": "Ti6", "centre's_charge": 1.48, "centre's_neighbours": [{"atoms": "Ti6–N5", "group": "NH₂(Ti), which leaves", "length_ang": 2.151, "bond_order": 0.46, "charge": -0.95, "hydrogen_bonds_accepted": 0}, {"atoms": "Ti6–O7", "group": "OH", "length_ang": 1.818, "bond_order": 1.03, "charge": -0.75, "hydrogen_bonds_accepted": 0, "angle_from_the_leaving_atom": 95}, {"atoms": "Ti6–O8", "group": "OH", "length_ang": 1.841, "bond_order": 0.98, "charge": -0.77, "hydrogen_bonds_accepted": 0, "angle_from_the_leaving_atom": 165}, {"atoms": "Ti6–O9", "group": "OH", "length_ang": 1.915, "bond_order": 0.71, "charge": -0.81, "hydrogen_bonds_accepted": 1, "angle_from_the_leaving_atom": 83}, {"atoms": "Ti6–O10", "group": "O(C)", "length_ang": 2.055, "bond_order": 0.43, "charge": -0.62, "hydrogen_bonds_accepted": 0, "angle_from_the_leaving_atom": 83}, {"atoms": "Ti6–O15", "group": "OH(C)", "length_ang": 2.299, "bond_order": 0.2, "charge": -0.56, "hydrogen_bonds_accepted": 0, "angle_from_the_leaving_atom": 81}], "other_changing_bonds": [{"atoms": "O15–H29", "length_ang": 1.186, "bond_order": 0.43}, {"atoms": "O16–H29", "length_ang": 1.228, "bond_order": 0.39}]}], "net_reaction": {"about": "That bond's reaction with the neutral reagent, between separate molecules in the continuum with no explicit water, each at 1 mol/L but for water, which is pure. The form of [OH][Ti]([OH])([OH])[NH][Ti]([OH])([OH])[OH] that is used has NH₂(Ti)(Ti) and O(Ti) in place of the named form's NH(Ti)(Ti) and OH(Ti), since none was found that is clearly lower by ωB97M-V. The form of [NH2][Ti]([OH])([OH])[OH] that is used has NH₃(Ti) and O(Ti) in place of the named form's NH₂(Ti) and OH(Ti), since none was found that is clearly lower by ωB97M-V. Against eight measured equilibria, ωB97M-V's net reactions are 28 kJ/mol (109%) too favourable for the four in which HF replaces a borate's OH, and 6 (47%) off on average for the rest.", "smiles": "O=C(O)C(=O)O + [OH][Ti]([OH])([OH])[NH][Ti]([OH])([OH])[OH] >> O=C(O)C(=O)[O][Ti]([OH])([OH])[OH] + [NH2][Ti]([OH])([OH])[OH]", "free_energy_at_25_C_kJ_per_mol": {"ωB97M-V": -78.4, "PBE0-D3(BJ)": -76.2, "r²SCAN-D4": -80.3, "LC-ωPBE-D3(BJ)": -78.4, "CCSD(T)": -73.2, "ωB97M-V in C-PCM": -82.8}, "energy_without_thermal_terms_by_ωB97M-V_kJ_per_mol": -69.7}, "other_saddles_or_held_points": {"about": "These are the structures' own B3LYP-D4 energies, with no thermal terms, above the reactants' complex. None is on the paths above.", "list": [{"between": ["intermediate 3", "intermediate 1"], "is_a_saddle": true, "energy_kJ_per_mol": 18.2, "changing_bonds_ang": ["Ti–O 3.07"]}, {"between": ["the reactants' complex", "an intermediate with the bond whole, and a new group other than water on the metal"], "is_a_saddle": true, "energy_kJ_per_mol": 58.8, "changing_bonds_ang": ["Ti–O 2.86"]}, {"between": ["intermediate 1", "an intermediate with the bond whole, and a new group other than water on the metal"], "is_a_saddle": true, "energy_kJ_per_mol": 60.9, "changing_bonds_ang": ["O–H 1.22", "O–H 1.20"]}, {"between": ["the products' complex", "intermediate 1"], "is_a_saddle": true, "energy_kJ_per_mol": 61.1, "changing_bonds_ang": ["N–Ti 2.98"]}]}, "starts_in_the_search": 7240, "series": ["M(OH)₃–NHM(OH)₃, in which what changes is the element M", "Ti(OH)₂–NHTi(OH)₃, with OH or OOH on the centre, in which what changes is the number of OOH groups on the centre", "Ti(OH)₃–NHTi(OH)₃ with each etchant"], "structures_ang": {"the separate cluster": ["O -1.784 1.946 2.010", "Ti -0.697 1.406 0.672", "O -1.638 1.159 -0.832", "O 0.791 2.394 0.496", "N 0.000 -0.473 1.007", "Ti 0.756 -1.476 -0.692", "O 0.204 -3.247 -0.620", "O 2.405 -1.331 -0.642", "O 0.018 -0.562 -2.168", "H -1.512 2.512 2.752", "H -1.165 0.615 -1.519", "H 1.281 2.616 -0.314", "H 0.718 -0.446 1.741", "H 0.811 -3.989 -0.480", "H -0.771 -1.042 1.382", "H 0.583 -0.082 -2.792"], "the reactants' complex": ["O -3.176 -0.076 -2.284", "Ti -1.788 -0.288 -1.434", "O -0.441 -0.443 -2.772", "O -2.683 -0.252 0.510", "N -1.089 1.606 -0.843", "Ti 0.810 1.547 0.036", "O 1.251 3.313 -0.187", "O 0.173 1.520 1.719", "O 0.888 -0.396 -0.072", "O 1.902 -1.507 1.967", "C 0.981 -2.039 2.736", "O 1.240 -2.600 3.790", "C -0.458 -1.919 2.211", "O -1.052 -0.833 2.461", "O -0.906 -2.891 1.565", "O 2.954 1.318 0.471", "O -1.649 -2.348 -0.947", "O 1.425 1.280 -2.072", "H 1.302 -0.833 -0.831", "H -0.716 -0.440 -3.701", "H -2.124 -0.492 1.312", "H -1.756 2.040 -0.200", "H 1.855 3.727 -0.822", "H -1.437 -2.577 0.002", "H -3.511 -0.752 0.590", "H -1.049 2.218 -1.663", "H 1.423 2.088 -2.610", "H -1.051 -2.875 -1.501", "H 3.237 0.534 0.969", "H 1.494 -1.056 1.122", "H -0.237 0.710 2.112", "H 0.792 0.639 -2.512", "H 3.397 2.079 0.880"], "saddle 1": ["O -1.195 2.633 -1.469", "Ti -0.093 1.860 0.315", "O 0.675 3.500 0.417", "O -1.579 0.453 0.020", "N 1.115 0.968 -1.113", "Ti 1.150 -1.105 -1.639", "O 1.843 -1.043 -3.122", "O 2.831 -1.281 -0.314", "O 1.111 -3.198 -1.303", "O -1.541 -2.734 3.404", "C -1.396 -2.008 2.400", "O -2.078 -0.979 2.112", "C -0.284 -2.392 1.396", "O -0.353 -3.513 0.836", "O 0.626 -1.537 1.174", "O -0.726 -1.131 -1.852", "O -1.768 2.694 1.444", "O 0.673 0.987 1.653", "H -1.767 -0.128 0.837", "H 0.388 4.347 0.040", "H -1.370 -0.177 -0.737", "H 0.935 1.458 -1.995", "H 2.421 -1.446 0.562", "H 3.484 -0.570 -0.205", "H 1.972 -3.643 -1.237", "H -2.115 2.337 -1.566", "H 2.074 1.226 -0.855", "H 0.589 -3.443 -0.469", "H -1.135 -1.111 -2.730", "H -2.382 2.068 1.864", "H -1.532 3.342 2.128", "H 0.628 -0.026 1.618", "H -1.201 3.592 -1.613"], "intermediate 1": ["O 2.869 -0.442 -0.753", "Ti -0.185 1.685 -0.569", "O -0.201 3.244 -1.454", "O -1.892 1.142 -0.646", "N 0.433 0.357 -2.038", "Ti 1.362 -1.446 -1.373", "O 1.794 -2.154 -2.792", "O -2.148 1.222 2.793", "O 1.967 -2.958 0.066", "O -3.345 -2.860 0.645", "C -2.296 -2.203 0.628", "O -2.122 -1.023 1.083", "C -1.016 -2.831 0.033", "O -0.542 -3.852 0.553", "O -0.480 -2.187 -0.940", "O 1.913 1.889 -0.184", "O -0.416 2.616 1.344", "O 0.245 0.033 0.754", "H 0.485 3.919 -1.584", "H -2.326 0.404 2.282", "H -2.238 0.354 -0.169", "H -0.374 0.115 -2.619", "H 2.424 1.034 -0.380", "H -3.012 1.653 2.892", "H 2.403 -2.629 0.868", "H 0.746 0.201 1.566", "H 1.098 0.823 -2.662", "H 1.197 -3.507 0.360", "H 2.355 2.603 -0.670", "H -0.684 3.549 1.312", "H -1.088 2.141 1.923", "H -0.614 -0.432 1.004", "H 3.688 -0.460 -1.272"], "saddle 2": ["O -2.827 1.393 -1.688", "Ti -1.722 0.243 -1.291", "O -0.889 -0.192 -2.941", "O -2.326 0.175 0.798", "N -0.071 1.441 -0.611", "Ti 1.309 1.041 0.875", "O 2.592 2.278 0.666", "O 0.246 1.743 2.126", "O 2.045 -0.262 -0.617", "O 2.082 -0.368 1.989", "C 1.708 -1.162 2.946", "O 2.491 -1.778 3.660", "C 0.168 -1.306 3.146", "O -0.246 -1.500 4.299", "O -0.524 -1.208 2.090", "O -0.395 -1.751 -0.531", "O 1.768 0.024 -3.152", "O -3.055 -1.473 -1.432", "H 2.026 -0.097 -1.623", "H -1.270 0.193 -3.745", "H -2.545 1.035 1.187", "H -0.488 2.336 -0.335", "H 2.599 3.129 1.137", "H -0.607 1.533 2.537", "H -1.719 -0.289 1.437", "H 0.455 1.644 -1.469", "H -3.908 -1.405 -0.972", "H 0.771 -0.048 -3.150", "H 0.517 -1.529 -0.791", "H 2.843 -0.770 -0.402", "H 1.965 0.911 -3.488", "H -2.637 -2.290 -1.111", "H -0.359 -1.689 0.454"], "intermediate 2": ["O -1.414 2.047 -0.304", "Ti -1.467 0.670 -1.234", "O -1.547 1.266 -3.001", "O -1.751 -0.779 0.331", "N 0.619 0.274 -1.127", "Ti 1.787 0.235 0.609", "O 1.957 -1.601 0.544", "O 3.350 0.792 -0.091", "O 1.065 2.317 0.686", "O 2.580 0.664 2.465", "C 1.818 0.664 3.503", "O 2.155 0.910 4.656", "C 0.344 0.298 3.156", "O -0.535 0.250 4.004", "O 0.202 0.056 1.893", "O -3.625 0.288 -1.327", "O -0.287 -2.935 -0.373", "O -1.470 -1.560 -2.477", "H -1.201 -0.472 1.097", "H -1.541 2.217 -3.186", "H -1.375 -1.675 0.128", "H 1.025 1.020 -1.702", "H 2.754 -1.993 0.151", "H 4.054 1.362 0.254", "H 0.119 2.360 0.371", "H 0.803 -0.594 -1.639", "H -0.987 -2.214 -1.928", "H -0.366 -3.831 -0.013", "H -4.066 0.116 -0.479", "H 1.564 2.935 0.128", "H 0.557 -2.562 -0.019", "H -0.963 -1.487 -3.299", "H -4.158 0.962 -1.780"], "saddle 3": ["O -2.174 -1.266 1.001", "Ti -1.766 -0.464 -0.569", "O -1.024 1.238 0.644", "O -3.694 1.076 -0.259", "N -0.130 -1.329 -0.953", "Ti 2.430 0.363 -0.925", "O 3.975 1.270 -0.715", "O 2.558 -0.585 -2.464", "O 1.241 1.683 -1.535", "O 2.908 -1.372 0.086", "C 2.603 -1.510 1.330", "O 2.882 -2.460 2.052", "C 1.785 -0.298 1.863", "O 1.334 -0.274 3.003", "O 1.640 0.622 0.967", "O -2.956 -1.221 -1.752", "O -1.396 0.268 3.163", "O -1.234 1.027 -2.034", "H -4.527 0.585 -0.342", "H -0.042 1.187 0.692", "H -1.301 1.122 1.583", "H 0.233 -2.099 -0.391", "H 4.760 1.161 -1.278", "H 2.652 -1.545 -2.573", "H -0.278 1.327 -1.922", "H 0.234 -1.386 -1.905", "H -3.719 1.462 0.631", "H -0.433 0.149 3.313", "H -1.969 -0.905 1.894", "H 1.214 2.542 -1.082", "H -1.783 0.537 4.009", "H -1.337 0.747 -2.957", "H -2.685 -1.653 -2.577"], "the products' complex": ["O -2.165 2.869 0.376", "Ti -1.260 1.339 0.916", "O -1.012 -0.630 1.725", "O 1.361 -3.125 -2.195", "N -1.407 1.875 3.028", "Ti 1.806 -1.929 -0.879", "O 0.350 -2.297 0.282", "O 2.127 -0.325 0.582", "O 3.206 -2.835 -0.129", "O 0.686 -0.450 -1.848", "C 1.286 0.425 -2.586", "O 0.754 1.365 -3.163", "C 2.819 0.164 -2.678", "O 3.538 0.884 -3.366", "O 3.196 -0.845 -1.979", "O -3.605 0.557 1.398", "O 0.353 1.644 0.697", "O -1.652 0.261 -0.873", "H -1.671 3.646 0.073", "H -0.468 -1.284 1.169", "H 0.618 -2.955 -2.796", "H -1.148 2.853 3.187", "H -0.279 -2.963 -0.038", "H 3.009 0.076 0.540", "H -1.819 -1.098 1.991", "H -0.793 1.303 3.614", "H -2.155 0.749 -1.544", "H -4.231 1.294 1.319", "H -2.359 1.758 3.386", "H 4.146 -2.624 -0.240", "H 1.477 0.434 0.604", "H -0.806 -0.044 -1.314", "H -3.904 -0.092 0.742"], "intermediate 3": ["O -1.801 0.160 0.400", "Ti -1.317 -0.600 -1.019", "O -2.109 0.396 -2.368", "O -0.254 -2.323 -0.246", "N 0.646 0.130 -1.240", "Ti 2.157 0.306 0.279", "O 3.542 0.604 -0.560", "O 2.113 -1.592 0.511", "O 1.449 2.369 0.358", "O 2.708 0.702 2.249", "C 1.983 0.916 3.283", "O 2.384 1.215 4.406", "C 0.446 0.788 3.054", "O -0.384 1.232 3.819", "O 0.203 0.154 1.929", "O -1.151 2.845 0.487", "O -0.814 -2.046 -3.043", "O -2.852 -2.143 -1.021", "H -0.741 0.167 1.537", "H -2.636 1.180 -2.148", "H 0.678 -2.126 0.099", "H 0.546 1.057 -1.665", "H -0.687 -1.531 -3.854", "H 2.821 -2.129 0.125", "H 0.467 2.565 0.430", "H 1.066 -0.448 -1.977", "H -3.766 -1.821 -0.941", "H -0.003 -2.570 -2.946", "H -1.520 1.932 0.463", "H 1.787 2.929 -0.358", "H -0.714 -2.833 0.438", "H -2.828 -2.691 -1.824", "H -1.420 3.206 1.345"], "saddle 4": ["O 3.012 0.666 1.859", "Ti 1.698 0.628 0.860", "O 1.437 2.362 0.209", "O 2.482 0.120 -1.062", "N 0.036 0.699 2.127", "Ti -1.907 0.224 1.336", "O -2.783 0.468 2.910", "O -3.329 -0.158 0.230", "O -1.225 -1.564 1.411", "O -1.873 2.202 0.775", "C -1.468 2.629 -0.365", "O -1.534 3.785 -0.773", "C -0.875 1.523 -1.278", "O -0.602 1.708 -2.448", "O -0.735 0.386 -0.635", "O -0.561 -1.621 -1.962", "O 2.005 -2.293 -2.188", "O 1.265 -1.465 0.816", "H 2.352 0.779 -1.762", "H 2.006 3.093 0.490", "H 2.345 -0.772 -1.470", "H 0.187 0.077 2.926", "H -2.393 0.530 3.795", "H -3.335 -0.314 -0.726", "H 0.288 -1.637 1.044", "H -0.019 1.643 2.519", "H 1.797 -2.008 1.418", "H 2.273 -3.063 -1.659", "H -0.608 -0.580 -1.311", "H -1.750 -2.224 0.934", "H 0.387 -1.909 -2.091", "H 2.356 -2.451 -3.080", "H -0.927 -1.462 -2.848"]}, "run_times": ["search by a learned potential (OrbMol-v2) plus a model of solvation (33 atoms): 776 s on 32 vCPUs (AMD EPYC).", "convergence of saddles, with the descents to their ends, by B3LYP-D4 in C-PCM water, in PySCF, 18 runs (33 atoms): 642 to 3,607 s each on 16 vCPUs (AMD EPYC, Intel Xeon).", "relaxation of the lowest candidates by B3LYP-D4 in C-PCM water, in PySCF, 12 runs (33 atoms): 361 to 2,194 s each on 16 vCPUs (AMD EPYC, Intel Xeon).", "search by a learned potential (OrbMol-v2) plus a model of solvation, 10 runs (10 to 33 atoms): 38 to 2,694 s each on 16 vCPUs (AMD EPYC, Intel Xeon).", "vibrations by B3LYP-D4 in C-PCM water, in PySCF, 9 runs (33 atoms): 1,861 to 2,697 s each on 32 vCPUs (AMD EPYC, Intel Xeon).", "def2-TZVPD single points in PySCF, in four functionals in SMD water, and in ωB97M-V also in C-PCM and a vacuum, 17 runs (33 atoms): 1,056 to 1,888 s each on 16 vCPUs (AMD EPYC).", "relaxation of the lowest candidates by B3LYP-D4 in C-PCM water, in PySCF, 3 runs (14 to 16 atoms): 279 to 361 s each on 8 vCPUs (AMD EPYC).", "vibrations by B3LYP-D4 in C-PCM water, in PySCF, 5 runs (14 to 17 atoms): 163 to 346 s each on 16 vCPUs (AMD EPYC).", "def2-TZVPD single points in PySCF, in four functionals in SMD water, and in ωB97M-V also in C-PCM and a vacuum, 7 runs (8 to 17 atoms): 79 to 604 s each on 4 vCPUs (AMD EPYC, Intel Xeon).", "relaxation of the lowest candidates by B3LYP-D4 in C-PCM water, in PySCF, 5 runs (8 to 17 atoms): 43 to 302 s each on 4 vCPUs (AMD EPYC).", "search by a learned potential (OrbMol-v2) plus a model of solvation, 2 runs (8 to 10 atoms): 61 to 238 s each on 4 vCPUs (AMD EPYC).", "vibrations by B3LYP-D4 in C-PCM water, in PySCF, 2 runs (8 to 10 atoms): 72 to 167 s each on 4 vCPUs (AMD EPYC, Intel Xeon)."]}